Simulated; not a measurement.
{"formula": "SrZnSnSe4", "space_group": "Ama2", "property": "spin–orbit splittings at the band edges", "method": {"name": "r²SCAN with spin–orbit coupling", "program": "dft", "known_error": "In our tests on 11 semiconductors with no atom heavier than tellurium, r²SCAN's split-off energies were typically 5% under the measured ones (in Carrier and Wei, arXiv:cond-mat/0403409), while its gaps are usually too narrow, and its spin splittings have had only one test against measurement (Sakano et al., arXiv:1205.3005)."}, "notes": ["The bands, and so the gap, were made self-consistent with spin–orbit coupling, with no atom moved.", "Coordinates of k are in the reciprocal axes of the conventional cell.", "The remaining notes are on the crystal's structure and ground state.", "The gap in r²SCAN+rVV10 is typically 20 to 30% too narrow, by our tests."], "values": {"r²SCAN_gap_without_the_coupling_eV": 2.14, "r²SCAN_gap_with_the_coupling_eV": 2.04, "valence_top_at": "near k = (0, 0.08, 0)", "conduction_bottom_at": "zone-boundary point k = (0, 1, 0)", "valence_spin_splitting_meV": 6, "valence_spin_splitting_coefficient_α_eV_Å": 0.09, "conduction_spin_splitting_meV": 0, "conduction_spin_splitting_coefficient_α_eV_Å": 0.07}, "measured": ["Measured on SrZnSnSe4 (orthorhombic): band gap 2.14 eV."], "structure": {"cell": {"a": 10.876, "b": 10.957, "c": 6.569}, "sites": [["Sr", "4a", 0, 0, 0], ["Zn", "4b", 0.25, 0.1503, 0.4306], ["Sn", "4b", 0.25, 0.2791, 0.9977], ["Se", "4b", 0.25, 0.0852, 0.7785], ["Se", "4b", 0.25, 0.4486, 0.7447], ["Se", "8c", 0.075, 0.2516, 0.2522]], "relaxed_in": "r²SCAN+rVV10", "starting_structure": "a calculated one, made by putting other elements into a structure from the Materials Project or the Crystallography Open Database and relaxing it with the learned potential PET-OMat"}, "ground_state": {"method": "r²SCAN+rVV10", "program": "dft", "energy_above_hull_meV_per_atom": 12, "magnetic_order": "none"}, "notes_on_the_results": {"notes": ["Without the coupling, neither edge is a threefold level that lies clear of the other bands, so no split-off energy is given.", "Spins at the valence edge: the band's two branches lie 6.3 meV apart. The edge lies 0.048 Å⁻¹ from Γ, where time reversal makes them meet, and 1.0 meV higher than the band there. Near Γ they part by 2αk, with a linear coefficient α of 0.09 eV Å along [1 0 0], 0.07 along [0 1 0], and next to nothing at right angles to both. The spins keep mostly to one axis, along [0 1 0]. Their component along it makes up 99% of their squared length, with each direction of k weighted by its splitting squared. But the spin–orbit field that splits the branches keeps less to one axis than the spins do, since they follow it more fully along some axes than along others. The field's share, which is the largest α² over the sum of α² along α's three principal axes, is 61%, and counts as the overall share. Rashba's pattern makes up 57% of the spins' squared length, with the same weights.", "Spins at the conduction edge: the band's two branches lie within 1 meV of each other. Near the zone-boundary point k = (0, 1, 0) they part by 2αk, with a linear coefficient α of 0.07 eV Å along [1 0 0] and next to nothing across it. The spins keep mostly to one axis, along [0 1 0]. Their component along it makes up 98% of their squared length, with each direction of k weighted by its splitting squared. Rashba's pattern makes up 36% of the spins' squared length, with the same weights."]}, "run_times": {"this_property": ["r²SCAN single point, 2 runs (14 atoms): 13 s (32 k-points) and 24 s (108 k-points) on 4 vCPUs.", "r²SCAN single point with band energies, 2 runs (14 atoms, 32 k-points): 22 s (bands at 30 k-points) and 1.7 min (bands at 55 k-points) on 4 vCPUs.", "r²SCAN+SOC single point with band energies (14 atoms, 32 k-points, with a search for the band edges over many further k-points): 1.7 min on 16 vCPUs (AMD EPYC).", "Together these used 37 vCPU-minutes."]}}